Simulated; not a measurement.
{"reaction": "MoCp(allyl)(CO)2 + NH3 → MoCp(NH2)(CO)2 + propene", "what": "Exchange of allyl in (allyl)dicarbonyl(cyclopentadienyl)molybdenum with NH3, in the gas", "ligands": {"Cp": "cyclopentadienyl", "allyl": "allyl", "CO": "carbonyl", "NH2": "amido"}, "about": "Each species is calculated as one uncharged molecule in vacuum, in its lowest form found, whatever its form in a real solid, liquid or vapour. Molecules are chosen to fill series, and some have never been made.", "method": {"program": "The DFT code, in Gaussian basis sets, with all electrons and scalar relativity (X2C).", "structures": "Shapes, conformers and spins were searched with the learned potential OrbMol-v2. The lowest few of each spin were then relaxed in PBE0-D3(BJ), which also gave the harmonic vibrations. That used x2c-TZVPPall on C and H, and the energies' basis on other atoms.", "energies": "Single points on those structures, each with a search for lower electronic states, in x2c-TZVPPall (quadruple zeta from K on) with added diffuse functions, and with no counterpoise correction. Open shells are unrestricted, and so is a singlet where that lowers it. Each species has the spin that is lowest in ωB97M-V, which is the main method. ωB97M(2) is a double hybrid. Its second-order term can fail badly for a partly filled d shell, above all in the first row.", "CCSD(T)": "On restricted Hartree–Fock orbitals, in x2c-TZVPPall, plus MP2's change on going to x2c-QZVPPall with added diffuse functions. Hf to Hg instead have cc-pwCVTZ-PP and cc-pwCVQZ-PP, with core potentials. The valence is correlated, with any shells just under it, and the rest is frozen. It isn't extrapolated to a complete basis.", "thermal_terms": "An ideal gas at 1 bar, of rigid rotors with PBE0-D3(BJ)'s unscaled harmonic vibrations. The entropy of modes under about 100 cm⁻¹ is damped by Grimme's formula. Only one conformer counts, so entropies and free energies of floppy molecules are rough. All the methods share these terms, and the spin–orbit shift.", "charges_and_bond_orders": "Intrinsic charges and spin populations come from the DFT code's own form of intrinsic atomic orbitals, and bond orders are Wiberg–Mayer indices in similar orbitals.", "spin_orbit_coupling": "Its shift is that of self-consistent two-component PBE0, in a triple-zeta basis with spin–orbit core potentials on heavy atoms. A light degenerate radical has its first-order lowering instead, and a free F, Cl or Br atom has its hydride's shift plus that lowering (an atom's from the DFT code's built-in PBE atom)."}, "check_against_measurements": "This reaction counts as unchecked, as the check had too few cases like it. On 30 measured exchange enthalpies (nearly all the mean, per ligand, of replacing all of a centre's halides, methyls or hydrides with HF or water), ωB97M-V is off by a mean of 5 kJ/mol (11%), and passes the marks that were set beforehand.", "check_of_the_search": "Of 139 random reactions that were searched again, with 2.5 times the effort and other random starts, 0 of 263 species and 2 of 32 saddles came out over 4 kJ/mol lower. The largest fall in a barrier was 41 kJ/mol (13%). The reaction enthalpies moved by a mean of 0.1 kJ/mol (0.04%). That leaves out 1 whose repeat hadn't ended.", "products_less_reactants": {"enthalpy_at_298_K_kJ_per_mol": {"ωB97M-V": 66.0, "PBE0-D3(BJ)": 73.8, "r²SCAN-D4": 63.1, "ωB97M(2)": 75.7, "CCSD(T)": 71.4}, "agreement": "The 5 values agree on its sign. They span 13 kJ/mol, or 19% of ωB97M-V's.", "its_parts_kJ_per_mol": {"ωB97M-V electronic energy": 68.0, "spin–orbit shift": -0.1, "PBE0-D3(BJ) zero-point energy": -1.0, "heating to 298 K": -1.0}, "PBE0-D3(BJ)_entropy_at_298_K_J_per_mol_K": 43, "ωB97M-V_Gibbs_energy_at_1_bar_kJ_per_mol": {"298 K": 53, "500 K": 44, "700 K": 35}, "D3(BJ)_dispersion's_part_of_PBE0's_value_kJ_per_mol": 13.9}, "barrier": {"path": "One step, in the reactant's spin, in which one molecule of the co-reactant binds to the centre, and passes a hydrogen to the leaving ligand's donor atom. No other mechanism was searched, and one may be faster. Any complex of the two reactants isn't calculated here. Where a Lewis acid meets a base such as NH3 or H2O, the barrier from their complex can be higher by 100 kJ/mol or more.", "search": "It's the lowest found in 24 tries with the learned potential OrbMol-v2, refined in PBE0-D3(BJ). It was followed downhill to both sides in PBE0-D3(BJ) too.", "check_against_measurements": "This kind of step is unchecked, as the check had no such case. A check on 9 measured activation energies (of β-hydride elimination from alkyls of B, Al and Ga, and of the decay of SiH4, Si2H6 and GeH4) missed its marks, as only 5 gave a saddle in PBE0. With ωB97M-V added for such saddles, 9 of the same cases give one, and ωB97M-V is off by a mean of 10 kJ/mol (6.3%), and most on Si2H6, whose saddle lies under its products. Its changes between like molecules are 83% off, and too few are clear for a verdict.", "from_the_separate_reactants_to_the_saddle_without_tunnelling": {"enthalpy_at_298_K_kJ_per_mol": {"ωB97M-V": 128.2, "PBE0-D3(BJ)": 111.4, "r²SCAN-D4": 95.3, "ωB97M(2)": 129.9, "CCSD(T)": 130.1}, "agreement": "The 5 values agree on its sign. They span 35 kJ/mol, or 27% of ωB97M-V's.", "its_parts_kJ_per_mol": {"ωB97M-V electronic energy": 137.2, "spin–orbit shift": -0.1, "PBE0-D3(BJ) zero-point energy": -5.0, "heating to 298 K": -3.9}, "PBE0-D3(BJ)_entropy_at_298_K_J_per_mol_K": -146, "ωB97M-V_Gibbs_energy_at_1_bar_kJ_per_mol": {"298 K": 172, "500 K": 202, "700 K": 233}, "D3(BJ)_dispersion's_part_of_PBE0's_value_kJ_per_mol": -11.7}, "saddle_in_PBE0-D3(BJ)": {"imaginary_wavenumber_cm⁻¹": 865, "breaking": [{"bond": "N–H", "length_Å": 1.447, "order": 0.33}, {"bond": "Mo–C", "length_Å": 3.684, "order": 0.06}], "forming": [{"bond": "C–H", "length_Å": 1.26, "order": 0.55}, {"bond": "Mo–N", "length_Å": 2.149, "order": 0.62}], "moving_hydrogen's_intrinsic_charge_e": 0.23, "centre's_intrinsic_charge_e": 0.69, "atoms_Å": "Mo 0.000 0.000 0.000; C 0.816 1.228 1.814; C -0.077 2.119 1.176; C 0.387 2.362 -0.132; C 1.585 1.624 -0.312; C 1.860 0.927 0.902; H 0.734 0.870 2.828; H -0.973 2.529 1.614; H -0.086 3.000 -0.863; H 2.209 1.634 -1.192; H 2.730 0.326 1.107; C -3.525 0.434 -0.980; C -2.926 0.646 0.292; C -2.302 -0.332 1.036; H -4.098 1.262 -1.387; H -4.012 -0.531 -1.114; H -2.840 1.672 0.640; H -2.539 -1.370 0.833; H -2.014 -0.116 2.057; C 1.094 -1.216 -1.041; O 1.766 -1.934 -1.640; C 0.028 -1.622 1.046; O 0.104 -2.572 1.699; N -1.063 -0.056 -1.867; H -2.456 0.251 -1.620; H -0.982 -0.896 -2.428; H -0.786 0.702 -2.484"}}, "rates": {"method": "Transition-state theory for this one path, with no tunnelling or recrossing, for a free precursor molecule in 100 Pa of the co-reactant. It's capped where the step or its reverse would outrun the collisions of hard spheres 5 Å across. Where the two bind by over about 90 kJ/mol, most of the precursor can be held as their complex, and reacts more slowly than this. It's the forward rate alone, in the high-pressure limit, so a small molecule at a reactor's pressure can be far slower, and a surface far faster. The rates aren't checked against measurements, and an error of 10 kJ/mol changes one 8-fold at 300 °C. The methods share their entropies, whose error can be tenfold too, and isn't in the spread.", "200 °C": {"log10_of_the_rate_per_s": {"ωB97M-V": -11.9, "PBE0-D3(BJ)": -10.0, "r²SCAN-D4": -8.3, "ωB97M(2)": -12.1, "CCSD(T)": -12.1}, "spread_across_methods_in_powers_of_ten": 3.8, "in_ωB97M-V": {"set_by": "the saddle", "ΔH_kJ_per_mol": 129, "log10_of_the_prefactor_of_exp(−ΔH/RT)_per_s": 2.3}}, "300 °C": {"log10_of_the_rate_per_s": {"ωB97M-V": -9.4, "PBE0-D3(BJ)": -7.8, "r²SCAN-D4": -6.4, "ωB97M(2)": -9.5, "CCSD(T)": -9.5}, "spread_across_methods_in_powers_of_ten": 3.2, "in_ωB97M-V": {"set_by": "the saddle", "ΔH_kJ_per_mol": 130, "log10_of_the_prefactor_of_exp(−ΔH/RT)_per_s": 2.4}}, "400 °C": {"log10_of_the_rate_per_s": {"ωB97M-V": -7.6, "PBE0-D3(BJ)": -6.3, "r²SCAN-D4": -5.0, "ωB97M(2)": -7.7, "CCSD(T)": -7.7}, "spread_across_methods_in_powers_of_ten": 2.7, "in_ωB97M-V": {"set_by": "the saddle", "ΔH_kJ_per_mol": 131, "log10_of_the_prefactor_of_exp(−ΔH/RT)_per_s": 2.5}}}, "species": [{"species": "MoCp(allyl)(CO)2", "name": "(allyl)dicarbonyl(cyclopentadienyl)molybdenum", "formula": "C10H10MoO2", "spin": "singlet", "spins_tried": ["singlet", "triplet", "quintet"], "starts_relaxed": {"by the learned potential": 46, "by DFT, until clearly higher": 7}, "in_PBE0-D3(BJ)": {"bonds_to_the_centre": [{"ligand": "Cp", "count": 1, "binds": "by 5 of its 5 possible donor atoms", "distances_Å": {"Mo–C": [2.303, 2.338, 2.339, 2.393, 2.394]}, "sum_of_those_bonds'_orders": 1.21, "ligand's_intrinsic_charge_e": -0.25}, {"ligand": "allyl", "count": 1, "binds": "by 3 of its 3 possible donor atoms", "distances_Å": {"Mo–C": [2.205, 2.315, 2.316]}, "sum_of_those_bonds'_orders": 1.35, "ligand's_intrinsic_charge_e": -0.17}, {"ligand": "CO", "count": 2, "distances_Å": {"Mo–C": 1.937}, "bond_order": 1.12, "relaxed_force_constant_N_per_m": 322, "ligand's_intrinsic_charge_e": -0.11}], "angles_degrees": {"C–Mo–C": [80], "C–Mo–Cp": [121], "C–Mo–allyl": [97], "Cp–Mo–allyl": [129]}, "centre's_charge_e": {"intrinsic": 0.64, "Bader": 1.33}, "dipole_moment_D": 4.24, "highest_filled_level_eV": -5.75, "orbital_gap_eV": 4.95, "zero_point_energy_kJ_per_mol": 456.1, "entropy_at_298_K_J_per_mol_K": 458, "strongest_harmonic_infrared_bands_[cm⁻¹,km/mol]": [[502, 28], [645, 29], [820, 74], [1997, 912], [2060, 1062]], "atoms_Å": "Mo 0.000 0.000 0.000; C 1.358 0.510 1.834; C 0.423 1.566 1.759; C 0.624 2.248 0.536; C 1.684 1.617 -0.151; C 2.143 0.537 0.650; H 1.470 -0.181 2.654; H -0.319 1.807 2.505; H 0.061 3.100 0.185; H 2.088 1.917 -1.105; H 2.966 -0.120 0.418; C -1.770 0.519 -1.398; C -2.136 0.545 -0.038; C -2.109 -0.656 0.698; H -1.693 1.457 -1.935; H -2.049 -0.332 -2.006; H -2.279 1.492 0.470; H -2.409 -1.579 0.218; H -2.291 -0.618 1.765; C 0.401 -0.692 -1.765; O 0.667 -1.097 -2.810; C 0.057 -1.898 0.388; O 0.117 -3.023 0.626"}}, {"species": "NH3", "name": "ammonia", "formula": "H3N", "smiles": "N", "spin": "singlet"}, {"species": "MoCp(NH2)(CO)2", "name": "amidodicarbonyl(cyclopentadienyl)molybdenum", "formula": "C7H7MoNO2", "spin": "singlet", "spins_tried": ["singlet", "triplet", "quintet"], "starts_relaxed": {"by the learned potential": 74, "by DFT, until clearly higher": 6}, "in_PBE0-D3(BJ)": {"bonds_to_the_centre": [{"ligand": "Cp", "count": 1, "binds": "by 5 of its 5 possible donor atoms", "distances_Å": {"Mo–C": [2.33, 2.334, 2.341, 2.4, 2.402]}, "sum_of_those_bonds'_orders": 1.17, "ligand's_intrinsic_charge_e": -0.29}, {"ligand": "NH2", "count": 1, "distances_Å": {"Mo–N": 1.944}, "bond_order": 1.11, "relaxed_force_constant_N_per_m": 355, "ligand's_intrinsic_charge_e": -0.2}, {"ligand": "CO", "count": 2, "distances_Å": {"Mo–C": 1.941}, "bond_order": 1.17, "relaxed_force_constant_N_per_m": 299, "ligand's_intrinsic_charge_e": -0.11}], "angles_degrees": {"C–Mo–C": [74], "C–Mo–Cp": [123], "C–Mo–N": [98], "Cp–Mo–N": [128]}, "centre's_charge_e": {"intrinsic": 0.72, "Bader": 1.49}, "dipole_moment_D": 4.41, "highest_filled_level_eV": -5.73, "orbital_gap_eV": 3.54, "zero_point_energy_kJ_per_mol": 336.4, "entropy_at_298_K_J_per_mol_K": 430, "strongest_harmonic_infrared_bands_[cm⁻¹,km/mol]": [[485, 63], [548, 47], [816, 68], [1986, 989], [2065, 1083]], "atoms_Å": "Mo 0.000 0.000 0.000; C -0.461 1.424 1.876; C -1.652 0.767 1.453; C -1.981 1.237 0.158; C -0.949 2.118 -0.249; C -0.029 2.254 0.830; H 0.030 1.288 2.828; H -2.238 0.083 2.048; H -2.851 0.965 -0.418; H -0.900 2.648 -1.186; H 0.856 2.872 0.830; N 1.832 -0.544 0.358; H 2.432 -0.052 1.011; H 2.347 -1.319 -0.035; C -0.772 -1.773 -0.168; O -1.258 -2.808 -0.305; C -0.027 -0.384 -1.903; O -0.090 -0.630 -3.026"}}, {"species": "propene", "name": "propene", "formula": "C3H6", "smiles": "C=CC", "spin": "singlet"}], "run_times": ["search over shapes, conformers and spins, with the learned potential OrbMol-v2, 4 runs (4 to 23 atoms): 11 to 282 s each on 4 vCPUs (AMD EPYC).", "PBE0-D3(BJ) relaxations and vibrations, in the DFT code (23 atoms): 680 s on 16 vCPUs (AMD EPYC).", "single points in four functionals, with PBE0's charges and bond orders, in the DFT code, 2 runs (23 to 27 atoms): 126 to 171 s each on 16 vCPUs (AMD EPYC).", "PBE0-D3(BJ) relaxations and vibrations, in the DFT code, 2 runs (4 to 9 atoms): 7 to 12 s each on 4 vCPUs (AMD EPYC).", "single points in four functionals, with PBE0's charges and bond orders, in the DFT code, 2 runs (4 to 9 atoms): 15 to 27 s each on 4 vCPUs (AMD EPYC).", "PBE0-D3(BJ) relaxations and vibrations, in the DFT code (18 atoms): 1,081 s on 8 vCPUs (AMD EPYC).", "single points in four functionals, with PBE0's charges and bond orders, in the DFT code (18 atoms): 386 s on 8 vCPUs (AMD EPYC).", "PBE0 single points without and with spin–orbit coupling, in the DFT code, 3 runs (18 to 27 atoms): 24 to 27 s each on 8 vCPUs (AMD EPYC).", "CCSD(T) in a triple-zeta basis, and MP2 in a quadruple-zeta one, in the DFT code, 2 runs (23 to 27 atoms): 44 to 87 s each on one H200.", "PBE0 single points without and with spin–orbit coupling, in the DFT code, 2 runs (4 to 9 atoms): 3 to 4 s each on 4 vCPUs (AMD EPYC).", "CCSD(T) in a triple-zeta basis, and MP2 in a quadruple-zeta one, in the DFT code (4 atoms): 3 s on 4 vCPUs (AMD EPYC).", "CCSD(T) in a triple-zeta basis, and MP2 in a quadruple-zeta one, in the DFT code (18 atoms): 472 s on 32 vCPUs (AMD EPYC).", "CCSD(T) in a triple-zeta basis, and MP2 in a quadruple-zeta one, in the DFT code (9 atoms): 7 s on 8 vCPUs (AMD EPYC).", "search for the saddle point, with the learned potential OrbMol-v2 (27 atoms): 1,067 s on 4 vCPUs (AMD EPYC).", "PBE0-D3(BJ) saddle search and vibrations, in the DFT code (27 atoms): 663 s on 16 vCPUs (AMD EPYC)."]}